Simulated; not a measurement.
{"formula": "Li3PtSc3O8", "space_group": "R-3m", "property": "band gap", "method": {"name": "HSE06, without phonons or spin–orbit coupling, but for the values that name the coupling", "program": "dft", "known_error": "We have no test on such crystals, and in our tests on nine compounds of Pd, Pt or Ir without moments, none an oxide, fluoride or chloride, HSE06 missed the measured gap by 0.3 eV on average, either way."}, "notes": ["If this gap lies between the filled and the empty d levels of Pt, excitations within that shell can absorb light far below it.", "The change that spin–orbit coupling makes to the gap is from HSE06 made self-consistent with it.", "Coordinates of k are in the reciprocal axes of the conventional cell."], "structure": {"cell": {"a": 6.17, "c": 14.624}, "sites": [["Li", "9d", 0.5, 0, 0.5], ["Pt", "3a", 0, 0, 0], ["Sc", "9e", 0.5, 0, 0], ["O", "6c", 0, 0, 0.2586], ["O", "18h", 0.1602, 0.8398, 0.076]], "relaxed_in": "r²SCAN", "starting_structure": "a calculated one from the Alexandria database"}, "values": {"band_gap_eV": 3.96, "gap_type": "direct", "valence_top_at": "zone-boundary point k = (0, 0.5, 1)", "conduction_bottom_at": "zone-boundary point k = (0, 0.5, 1)", "least_direct_gap_eV": 3.96, "band_gap_with_spin_orbit_eV": 3.83, "least_direct_gap_with_spin_orbit_eV": 3.83}, "ground_state": {"method": "r²SCAN", "program": "dft", "energy_above_hull_meV_per_atom": 58, "band_gap_eV": 2.6, "band_gap_with_spin_orbit_eV": 2.46, "magnetic_order": "none"}, "run_times": {"this_property": ["HSE06 single point (15 atoms, 4×4×4 k-mesh): 17 s on 16 vCPUs (Intel Xeon).", "HSE06 single point with band energies (15 atoms, 3×3×3 k-mesh, bands at 1 k-point): 10 s on 16 vCPUs (Intel Xeon).", "HSE06+SOC single point with band energies (15 atoms, 3×3×3 k-mesh, bands at 1 k-point): 41 s on 16 vCPUs (Intel Xeon).", "Together these used 18 vCPU-minutes."]}}